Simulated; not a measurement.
{"formula": "V3Ir4Zn", "space_group": "P4/mmm", "property": "Mössbauer parameters", "of": {"nucleus": "193Ir"}, "method": {"name": "r²SCAN", "program": "dft", "known_error": "These runs use the DFT code's usual PAW data, as the ground state did."}, "notes": ["The hyperfine field rests on the calculated magnetic order, leaves out its orbital and dipolar parts, which can be as large, and isn't given as a value. It has hardly been tested at this nucleus, and may be several times off.", "Spin–orbit coupling is left out, which can move the gradients at and beside Ir. In our tests it moved some heavy elements' by next to nothing, and Bi's in Bi₂Se₃ by over half.", "The gradients are those of the magnetic state, whose order, uneven filling of the orbitals or slight distortion can give a site a gradient or an asymmetry that the structure's symmetry forbids.", "A range runs over a site's atoms, which the magnetic state makes differ.", "The remaining notes are on the crystal's structure and ground state.", "r²SCAN can give a metal moments that are too large, or that the real one lacks, and can choose the wrong order."], "caution": "The crystal's structure or ground state is in some doubt; see the notes after the results.", "structure": {"cell": {"a": 2.794, "c": 14.092}, "sites": [["V", "1a", 0, 0, 0], ["V", "2g", 0, 0, 0.2551], ["Ir", "2h", 0.5, 0.5, 0.1246], ["Ir", "2h", 0.5, 0.5, 0.3719], ["Zn", "1b", 0, 0, 0.5]], "relaxed_in": "r²SCAN", "starting_structure": "a calculated one from the Alexandria database"}, "values": {"sites": {"Ir1": {"isomer_shift_mm_per_s": {"from": 1.17, "to": 1.27}, "quadrupole_splitting_mm_per_s": {"from": 1.64, "to": 1.88}, "Vzz_1e21_V_per_m2": {"from": 10.6, "to": 12.2}, "asymmetry": {"from": 0.02, "to": 0.13}, "Vzz_axis": "along c", "contact_hyperfine_field_T": null}, "Ir2": {"isomer_shift_mm_per_s": 0.72, "quadrupole_splitting_mm_per_s": {"from": 2.52, "to": 2.8}, "Vzz_1e21_V_per_m2": {"from": 16.3, "to": 18.2}, "asymmetry": {"from": 0.0, "to": 0.13}, "Vzz_axis": "along c", "contact_hyperfine_field_T": null}}, "mean_isomer_shift_mm_per_s": 0.97}, "ground_state": {"method": "r²SCAN", "program": "dft", "energy_above_hull_meV_per_atom": 25, "magnetic_order": "antiferromagnetic", "kind_of_order_is_decided_in_this_method": false}, "notes_on_the_results": {"notes": ["The parameters are for atoms at rest. Velocities are for the γ ray of 73 keV. The splitting has the sign of eQVzz, for the ground level's tabulated quadrupole moment Q of +751 mb (Stone, IAEA, INDC(NDS)-0833, 2021). A site's number counts its element's sites in the structure's order.", "At Ir1 the calculation gives a contact hyperfine field of size 0.0 to 36.5 T.", "At Ir2 the calculation gives a contact hyperfine field of size 0.0 to 24.3 T.", "By Löwdin's projections in the DFT code, Ir1's d orbitals hold 7.96 electrons, and dxy + dx²−y² − (dxz + dyz)/2 − dz² is −0.07, with z along the axis of Vzz; Ir2's d orbitals hold 8.12 electrons, and dxy + dx²−y² − (dxz + dyz)/2 − dz² is −0.08, with z along the axis of Vzz. These counts move charge from anions to cations, so they compare only between sites with like neighbours, and to about 0.03 electron. A positive imbalance makes Vzz more positive, but uneven p orbitals, which aren't counted, often outweigh it.", "The isomer shift is against Ir metal, from the density at the nucleus by a straight line that is fitted to the measured shifts of 7 sites. So few sites make the known error itself unsure, and five of them are complex ions, which we calculated in salts of our own choice.", "The remaining notes are on the crystal's structure and ground state.", "The magnetic order is undecided, since the lowest states are too close to rank with confidence.", "In its magnetic order, a distortion strains the crystal by up to 0.2% and shifts atoms by up to 0.03 Å, which is averaged out in the structure that is given."]}, "run_times": {"this_property": ["r²SCAN single point with electric field gradients (32 atoms, 240 k-points, spin-polarised): 8.6 min on 16 vCPUs (Intel Xeon).", "r²SCAN single point with electric field gradients on a coarser k-mesh as a check (32 atoms, 132 k-points, spin-polarised): 3.3 min on 16 vCPUs (Intel Xeon).", "r²SCAN single point (32 atoms, 256 k-points, spin-polarised): 3.3 min on 16 vCPUs (AMD EPYC).", "Together these used 4.1 vCPU-hours."]}}